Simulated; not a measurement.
{"formula": "Ba4IrAuBr2", "space_group": "P2/m", "property": "Mössbauer parameters", "of": {"nucleus": "197Au"}, "method": {"name": "r²SCAN+rVV10", "program": "dft", "known_error": "Those of linear gold(I) were 11 to 38% too small, and those of square-planar gold(III) up to 1.9 mm/s off, most of all where the measured one is near zero."}, "notes": ["Spin–orbit coupling is left out, which can move the gradients at and beside Ir and Au. In our tests it moved some heavy elements' by next to nothing, and Bi's in Bi₂Se₃ by over half.", "Where the asymmetry is near 1, the signs and Vzz's axis say little.", "The line was fitted to shifts from −1.47 to +2.45 mm/s, so one outside that range may be further off."], "values": {"sites": {"Au": {"isomer_shift_mm_per_s": null, "quadrupole_splitting_mm_per_s": 1.6, "Vzz_1e21_V_per_m2": 13.0, "asymmetry": 0.99}}}, "structure": {"cell": {"a": 7.807, "b": 4.498, "c": 8.532, "beta": 107.2}, "sites": [["Ba", "2m", 0.241, 0, 0.7805], ["Ba", "2n", 0.2239, 0.5, 0.2128], ["Ir", "1a", 0, 0, 0], ["Au", "1e", 0.5, 0.5, 0], ["Br", "1f", 0, 0.5, 0.5], ["Br", "1g", 0.5, 0, 0.5]], "relaxed_in": "r²SCAN+rVV10", "starting_structure": "a calculated one from the Alexandria database"}, "ground_state": {"method": "r²SCAN+rVV10", "program": "dft", "energy_above_hull_meV_per_atom": 28, "magnetic_order": "none"}, "notes_on_the_results": {"notes": ["The parameters are for atoms at rest. Velocities are for the γ ray of 77.3 keV. The splitting has the sign of eQVzz, for the ground level's tabulated quadrupole moment Q of +547 mb (Stone, IAEA, INDC(NDS)-0833, 2021).", "At Au the isomer shift comes out as +9.14 mm/s.", "At Au the asymmetry is so near 1 that the quadrupole splitting and Vzz have no sign.", "By Löwdin's projections in the DFT code, Au's d orbitals hold 9.70 electrons, and dxy + dx²−y² − (dxz + dyz)/2 − dz² is 0.00, with z along the axis of Vzz. These counts move charge from anions to cations, so they compare only between sites with like neighbours, and to about 0.03 electron. A positive imbalance makes Vzz more positive, but uneven p orbitals, which aren't counted, often outweigh it.", "The isomer shift is against a source in Pt, from the density at the nucleus by a straight line that is fitted to the measured shifts of 12 sites. It misses those by nearly a fifth of their range, so the shift isn't given as a value."]}, "run_times": {"this_property": ["r²SCAN+rVV10 single point with electric field gradients (8 atoms, 1,430 k-points): 46 s on 16 vCPUs (Intel Xeon).", "r²SCAN+rVV10 single point with electric field gradients on a coarser k-mesh as a check (8 atoms, 672 k-points): 78 s on 4 vCPUs (Intel Xeon).", "r²SCAN+rVV10 single point (8 atoms, 320 k-points): 22 s on 16 vCPUs (Intel Xeon).", "Together these used 23 vCPU-minutes."]}}